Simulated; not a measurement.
{"formula": "Ag2GeSeS2", "space_group": "Cmc2_1", "property": "electronic permittivity and Born charges", "method": {"name": "HSE06 perturbation theory, with the ions held, on the structure from r²SCAN", "program": "dft", "known_error": "In our tests of HSE06 on 19 crystals without moments, the electronic permittivity was typically 2% from the measured one, and at worst 35% too low."}, "notes": ["Those differ slightly, which adds to the error of any difference between the runs, and can by itself fail a check.", "The indices and the reflectance, at normal incidence, hold well below the gap and above the vibrations, and the polarisability is by Clausius and Mossotti's relation. A single permittivity is a mean over directions, and the single index and the reflectance follow from the mean electronic permittivity. The principal indices are listed lowest first, and the birefringence is their spread.", "Tensors have x along a and y in the plane of a and b, and a Born tensor is that of the atom at its site's listed position, with a row for each direction of the field.", "The structure's stability wasn't tested in HSE06.", "The remaining notes are on the crystal's structure and ground state.", "r²SCAN puts Cu's and Ag's filled d levels too high, so such a compound's gap is typically 0.6 to 1.1 eV too narrow, and can close."], "caution": "Some of these results are doubtful; see the notes after them.", "structure": {"cell": {"a": 11.938, "b": 7.113, "c": 6.653}, "sites": [["Ag", "8b", 0.1678, 0.1428, 0], ["Ge", "4a", 0, 0.3344, 0.4588], ["Se", "4a", 0, 0.347, 0.8302], ["S", "8b", 0.1554, 0.1912, 0.3758]], "relaxed_in": "r²SCAN", "starting_structure": "a calculated one, made by putting other elements into a structure from the Materials Project or the Crystallography Open Database and relaxing it with the learned potential PET-OMat"}, "values": {"electronic_permittivity": 6.75, "refractive_index": 2.6, "principal_refractive_indices": [2.501, 2.583, 2.707], "birefringence": 0.205, "reflectance_below_the_gap": 0.197, "electronic_polarisability_Å3_per_formula_unit": 22.2, "electronic_permittivity_tensor": [[6.26, 0, 0], [0, 6.67, 0], [0, 0, 7.33]], "born_charges_e": [{"site": "Ag", "mean": 1.15, "tensor": [[1.12, 0.03, -0.06], [0.08, 1.17, 0.01], [-0.06, 0.03, 1.17]]}, {"site": "Ge", "mean": 3.0, "tensor": [[2.81, 0, 0], [0, 2.85, 0.57], [0, -0.53, 3.36]]}, {"site": "Se", "mean": -1.73, "tensor": [[-0.74, 0, 0], [0, -1.9, -0.82], [0, -0.71, -2.55]]}, {"site": "S", "mean": -1.79, "tensor": [[-2.15, 0.41, 0.25], [0.59, -1.64, -0.23], [0.24, -0.12, -1.57]]}]}, "ground_state": {"method": "r²SCAN", "program": "dft", "energy_above_hull_meV_per_atom": 9, "magnetic_order": "none"}, "notes_on_the_results": {"notes": ["The field's first k-mesh was too coarse, so HSE06's response is from a finer one.", "Where the gap without exact exchange is narrow or closed, as it is here, HSE06's electronic permittivity can be far off."]}, "run_times": {"this_property": ["HSE06 single point (12 atoms, 36 k-points): 35 s on 16 vCPUs (AMD EPYC).", "HSE06 DFPT permittivity and Born charges with their ground state (12 atoms, 36 k-points): 15 min on 32 vCPUs (Intel Xeon).", "r²SCAN DFPT permittivity and Born charges with their ground state (12 atoms, 36 k-points): 1.8 min on 16 vCPUs (AMD EPYC).", "r²SCAN DFPT permittivity and Born charges with their ground state (12 atoms, 96 k-points, further k-points of its own for the field's response): 81 s on 16 vCPUs (AMD EPYC).", "HSE06 DFPT permittivity and Born charges with their ground state (12 atoms, 126 k-points, further k-points of its own for the field's response): 7.5 min on 32 vCPUs (AMD EPYC).", "Together these used 13 vCPU-hours."]}}